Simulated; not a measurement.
{"formula": "TbOAt", "space_group": "P4/nmm", "property": "relaxed structure and formation energy", "method": {"name": "r²SCAN+rVV10", "program": "our DFT code", "known_error": "On layered crystals in our tests, it missed measured formation enthalpies by 0.08 eV per atom and volumes by 1.9% on average."}, "notes": ["DFT took every step of the relaxation. No distortion of lower symmetry was looked for, except any that an order of spins or orbitals brings, so the crystal may be unstable against one.", "The values with spin–orbit coupling rest on a further run, with no atom moved. All the others leave it out. In our tests on six compounds, our DFT code and VASP differed by 0.01 eV per atom on average in the coupling's effect on the formation energy.", "The hull is built from a list of measured and predicted phases of these elements, in the same method. Most of those were relaxed by a learned potential and then loosely by DFT, which in a few left the potential's cell as it was.", "Our list of phases has no other structure of this formula, so none was compared.", "Nearly all the compounds of At from which the hull is built are copies of like elements' compounds, so a missing competing phase is likelier than usual.", "Tb is calculated as trivalent, with its 4f electrons held in the core, so their moment and levels are left out. Its PAW file is pslibrary's, regenerated with an added f projector that was set by agreement with VASP.", "Astatine has no stable isotope, so this crystal is radioactive.", "The gap in r²SCAN+rVV10 is usually too narrow, unless a real 4f level lies inside it.", "With spin–orbit coupling a gap in r²SCAN+rVV10 is usually too narrow, so it needn't be nearer the real one than the gap without.", "Its values with spin–orbit coupling are our DFT code's without it, plus the changes that VASP finds in r²SCAN, since our DFT code can't add it with our PAW files that hold 4f electrons in the core."], "structure": {"origin_choice": 2, "cell": {"a": 3.97, "c": 9.476}, "sites": [["Tb", "2c", 0.25, 0.25, 0.1139], ["O", "2a", 0.75, 0.25, 0], ["At", "2c", 0.25, 0.25, 0.6756]], "relaxed_in": "r²SCAN+rVV10", "before_relaxation": {"source": "a guess, made by putting other elements into another crystal's structure, with its cell estimated from like compounds, by learned potentials and a fit to DFT's volumes", "space_group": "P4/nmm", "origin_choice": 2, "cell": {"a": 4.009, "c": 9.741}, "sites": [["Tb", "2c", 0.25, 0.25, 0.1148], ["O", "2a", 0.75, 0.25, 0], ["At", "2c", 0.25, 0.25, 0.6854]]}}, "values": {"formation_energy_eV_per_atom": -2.937, "energy_above_hull_meV_per_atom": 0, "band_gap_eV": 3.2, "gap_is_direct": false, "least_direct_gap_eV": 3.49, "density_g_per_cm3": 8.56, "volume_Å3_per_atom": 24.89, "magnetic_order_without_4f_moments": "none", "formation_energy_with_spin_orbit_eV_per_atom": -2.863, "band_gap_with_spin_orbit_eV": 2.46, "least_direct_gap_with_spin_orbit_eV": 2.63, "dimensions_of_bonding": 2, "is_polar": false, "nearest_neighbours_Å": {"Tb–O": 2.26, "Tb–At": 3.44}, "neighbours": {"Tb": "4 O at 2.26 Å and 4 At at 3.44 Å [TbO₄At₄ square antiprism; 1 more At at 4.15 Å]", "O": "4 Tb at 2.26 Å", "At": "4 Tb at 3.44 Å"}, "shortest_distances_of_other_pairs_Å": {"Tb–Tb": 3.54}, "lowest_mixture_of_other_formulas": [{"formula": "Tb2O3", "space_group": "Ia-3", "share_of_atoms": 0.556, "formation_energy_eV_per_atom": -3.924, "structure_is_from": "the Materials Project"}, {"formula": "TbAt3", "space_group": "R-3", "share_of_atoms": 0.444, "formation_energy_eV_per_atom": -1.337, "structure_is_by_analogy": true}], "energy_above_that_mixture_meV_per_atom": -163}, "notes_on_the_results": {"notes": ["Through its 4 O, Tb shares edges with 4 Tb, and corners with 4 Tb (Tb–O–Tb 123°). That count leaves out At.", "The strongest bonds, judged by their lengths, form layers, and the shortest contact between those is At–At at 4.35 Å.", "The formation energy is relative to hcp Tb (taken without spin, though weak 5d moments would lower that metal by about 20 meV per atom in r²SCAN with 4f frozen), O₂ molecules and solid At₂ (a calculated form, as the solid has never been made).", "The relaxed crystal is itself among the listed phases, one built by analogy with a form of YOI.", "Holding 4f in the core leaves false steps in formation energy from one lanthanide to the next. In our tests against measurement, and relative to La₂O₃, the sesquioxides in plain r²SCAN are bound too weakly by 0.4 eV for each Pr, 0.25 for Nd and 0.1 for Sm, and too strongly by up to 0.1 for Tb to Er and 0.2 for Tm. Gd's and Lu's, with 4f in the valence, are 0.15 and 0.2 too weak on that scale. The steps are smaller in alloys. The energy above the hull mostly cancels these steps. A frozen 4f shell overstates the lanthanides' contraction. In our r²SCAN tests against measured cells, insulators' volumes were typically 2% too large with Pr or Nd and 1 to 2% too small with Dy to Tm, against 0.5% too large with Y, La or Lu. Tb's filled 4f level can really lie above the anions' bands, and narrow the gap greatly. Tb₂O₃'s measured optical gap is 3.8 eV (quoted by Gillen et al., arXiv:1208.0503), while in our test HSE06 gave 5.1 with Tb's 4f shell frozen. Spin–orbit coupling, left out unless a result names it, is strong in At. In our r²SCAN tests it raised four astatides' formation energies by 0.2 eV per At atom, lowered KAtF₄'s by as much, and narrowed the astatides' gaps by up to 0.9 eV.", "No moments survive from a start with parallel spins.", "The band gap is indirect, from a point near k = (0.37, 0, 0) to a point near k = (0.46, 0.42, 0). The least direct gap lies at Γ. Here k is in the reciprocal axes of the conventional cell.", "In VASP's r²SCAN, the gap with spin–orbit coupling is 2.53 eV, against 3.26 eV without it. Its band edges weren't searched for again with spin–orbit coupling, so its gap with that may be too wide."]}, "run_times": {"relaxation_and_ground_state": ["Our DFT code, r²SCAN+rVV10 single point (6 atoms, 64 k-points, spin-polarised): 37 s on 4 vCPUs (Intel Xeon).", "Our DFT code, r²SCAN+rVV10 relaxation, 2 runs (6 atoms): 32 s (256 k-points, 3 steps) and 3.1 min (64 k-points, 19 steps) on 4 vCPUs (Intel Xeon).", "Our DFT code, r²SCAN+rVV10 single point with band energies, 4 runs (6 atoms, 64 k-points): from 13 s (bands at 14 k-points) to 28 s (bands at 63 k-points) on 4 vCPUs (Intel Xeon), summing to 68 s."]}}